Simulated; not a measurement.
{"formula": "NaLi5Sn4", "space_group": "R3m", "property": "relaxed structure and formation energy", "method": {"name": "r²SCAN", "program": "dft", "known_error": "On alloys and other crystals with few anions or none in our tests, it missed measured formation enthalpies by 0.05 eV per atom and volumes by 1.5% on average. Its competing phases and elements may have used one too. Put on one zero, their energies agreed within 0.13 meV per atom in nine of ten, but about one magnetic run in fifty ended in another state."}, "notes": ["A learned potential took the relaxation's first steps, and DFT finished it. No distortion of lower symmetry was looked for, except any that an order of spins or orbitals brings, so the crystal may be unstable against one.", "The values with spin–orbit coupling rest on a further run, with no atom moved. All the others leave it out.", "The hull is built from a list of measured and predicted phases of these elements, in the same method. Most of those were relaxed by a learned potential and then loosely by DFT, which in a few left the potential's cell as it was.", "The states at the Fermi level are averaged over about 0.1 eV.", "A label such as Li1 counts that element's sites, in the structure's order.", "The formation energy is relative to bcc Na, bcc Li and grey Sn.", "Our list of phases has no other structure of this formula, so none was compared.", "r²SCAN puts grey tin, the reference for Sn, about 0.1 eV per atom too far below white tin, the metal (against the real difference in Mehl et al., arXiv:2010.07168). So a metal's formation energy can be about 0.1 eV too high for each Sn atom, as our fit to measured intermetallics also finds, with a wide scatter. That changes its energy above the hull only where elemental Sn is a competing phase."], "structure": {"cell": {"a": 4.955, "c": 31.44}, "sites": [["Na", "3a", 0, 0, 0], ["Li", "3a", 0, 0, 0.1024], ["Li", "3a", 0, 0, 0.3813], ["Li", "3a", 0, 0, 0.4686], ["Li", "3a", 0, 0, 0.5752], ["Li", "3a", 0, 0, 0.6584], ["Sn", "3a", 0, 0, 0.2018], ["Sn", "3a", 0, 0, 0.2908], ["Sn", "3a", 0, 0, 0.7462], ["Sn", "3a", 0, 0, 0.8378]], "relaxed_in": "r²SCAN", "before_relaxation": {"source": "a calculated one from the Materials Project", "space_group": "R3m", "cell": {"a": 4.967, "c": 31.686}, "sites": [["Na", "3a", 0, 0, 0], ["Li", "3a", 0, 0, 0.1001], ["Li", "3a", 0, 0, 0.3774], ["Li", "3a", 0, 0, 0.4634], ["Li", "3a", 0, 0, 0.5699], ["Li", "3a", 0, 0, 0.6529], ["Sn", "3a", 0, 0, 0.1978], ["Sn", "3a", 0, 0, 0.2874], ["Sn", "3a", 0, 0, 0.7411], ["Sn", "3a", 0, 0, 0.8335]]}}, "values": {"formation_energy_eV_per_atom": -0.271, "energy_above_hull_meV_per_atom": 98, "cohesive_energy_eV_per_atom": 2.47, "band_gap_eV": 0.0, "states_at_fermi_level_per_eV_per_atom": 0.23, "unenhanced_sommerfeld_coefficient_mJ_per_K2_per_mol_of_atoms": 0.55, "density_g_per_cm3": 3.97, "volume_Å3_per_atom": 22.28, "magnetic_order": "none", "formation_energy_with_spin_orbit_eV_per_atom": -0.271, "band_gap_with_spin_orbit_eV": 0.0, "states_at_fermi_level_with_spin_orbit_per_eV_per_atom": 0.24, "dimensions_of_bonding": 3, "is_polar": true, "nearest_neighbours_Å": {"Li–Li": 2.61, "Li–Sn": 2.76, "Sn–Sn": 2.8, "Na–Li": 2.87}, "neighbours": {"Na": "7 Li (3 at 2.87, 1 at 3.22 and 3 at 3.23 Å) and 3 Sn at 3.16 Å", "Li1": "4 Sn (3 at 2.95 and 1 at 3.13 Å), 6 Li (3 at 3.04 and 3 at 3.33 Å) and 1 Na at 3.22 Å [3 more Sn at 3.59 Å]", "Li2": "7 Li (1 at 2.74, 3 at 3.33 and 3 at 3.36 Å), 4 Sn (1 at 2.85 and 3 at 3.03 Å) and 3 Na at 3.23 Å", "Li3": "5 Li (1 at 2.74, 3 at 3.04 and 1 at 3.35 Å) and 9 Sn (3 at 3.08, 3 at 3.35 and 3 at 3.54 Å)", "Li4": "2 Li at 2.61 and 3.35 Å and 6 Sn (3 at 3.13 and 3 at 3.25 Å) [3 more Sn at 3.62 Å]", "Li5": "4 Li (1 at 2.61 and 3 at 3.36 Å), 4 Sn (1 at 2.76 and 3 at 3.06 Å) and 3 Na at 2.87 Å", "Sn1": "4 Sn (1 at 2.80 and 3 at 3.02 Å) and 7 Li (4 at 3.13 and 3 at 3.54 Å)", "Sn2": "1 Sn at 2.80 Å, 7 Li (1 at 2.85, 3 at 3.06 and 3 at 3.25 Å) and 3 Na at 3.16 Å", "Sn3": "10 Li at 2.76 to 3.35 Å and 1 Sn at 2.88 Å", "Sn4": "4 Sn (1 at 2.88 and 3 at 3.02 Å) and 3 Li at 3.08 Å [6 more Li at 3.59 to 3.62 Å]"}, "lowest_mixture_of_other_formulas": [{"formula": "Li7Sn3", "space_group": "P2_1/m", "share_of_atoms": 0.679, "formation_energy_eV_per_atom": -0.431, "structure_is_from": "the Materials Project"}, {"formula": "Na7Sn12", "space_group": "P-1", "share_of_atoms": 0.271, "formation_energy_eV_per_atom": -0.22, "structure_is_from": "the Materials Project"}, {"formula": "LiSn", "space_group": "I4_1/amd", "share_of_atoms": 0.05, "formation_energy_eV_per_atom": -0.329, "structure_is_from": "the Materials Project"}], "energy_above_that_mixture_meV_per_atom": 98}, "measured": ["Measured: volume 20.31 Å³/atom (diffraction)."], "notes_on_the_results": {"notes": ["The relaxed crystal is itself among the listed phases, one from the Materials Project, and the Materials Project or the COD lists a sample in its space group.", "No moments survive from a start with parallel spins.", "Its electrons could fill whole bands, but these overlap the next by at least 1.25 eV."]}, "run_times": {"relaxation_and_ground_state": ["r²SCAN single point, 4 runs (10 atoms): from 8 s (196 k-points, light settings) to 17 s (400 k-points) on 4 vCPUs (AMD EPYC), summing to 48 s.", "r²SCAN relaxation (10 atoms, 242 k-points, 5 steps): 13 s on 16 vCPUs (AMD EPYC).", "r²SCAN single point with band energies (10 atoms, 256 k-points, bands at 150 k-points): 18 s on 16 vCPUs (AMD EPYC).", "r²SCAN single point with density of states (10 atoms, 100 k-points, 800-point k-mesh for the density of states): 11 s on 16 vCPUs (AMD EPYC).", "r²SCAN+SOC single point with density of states (10 atoms, 100 k-points, 800-point k-mesh for the density of states): 20 s on 16 vCPUs (AMD EPYC).", "Together these used 20 vCPU-minutes."]}}